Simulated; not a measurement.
{"formula": "Y3Au7Ga4", "space_group": "C2/m", "property": "optical response and colour of a metal", "method": {"name": "r²SCAN", "program": "dft", "known_error": "In our tests on 21 metals, its reflectance near 633 nm missed the measured one by 4 percentage points in the median, but by 19 to 28 in copper, TiN and AuAl₂, and in an earlier test by 38 in VN."}, "notes": ["The spectrum is that of independent particles, without local fields or spin–orbit coupling. The free electrons' damping isn't calculated, but taken as 0.1 eV. The transitions between bands are smeared by 0.1 eV, and their lifetimes, which would smooth peaks and dips, are left out.", "A reflectance is a flat surface's at normal incidence, and the colour is that of its mirror reflection in daylight. They and ε are means over polarisations. The film is free-standing and has that mean ε, and the sunlight is AM1.5G. The sphere is far smaller than the wavelength, and a value for a range is a mean over photon energy.", "r²SCAN puts the filled d bands of Au too high, so any transitions from them begin too low, in a true metal by some tenths of an eV.", "The lowest plasmon is taken as the first energy at which ε₁ rises through zero with an ε₂ under 2, or under 5 if that zero is sharp. The strongest peak of energy loss can lie far higher. Over 8 eV ε₁ often grazes zero, so the plasmon can be many eV wide, and another zero could have counted. Its energy hasn't been tested against measurement."], "structure": {"cell": {"a": 16.202, "b": 4.34, "c": 9.359, "beta": 124.33}, "sites": [["Y", "2a", 0, 0, 0], ["Y", "4i", 0.3184, 0, 0.3247], ["Au", "2c", 0, 0, 0.5], ["Au", "4i", 0.1407, 0, 0.4021], ["Au", "4i", 0.3146, 0, 0.9548], ["Au", "4i", 0.4997, 0, 0.7309], ["Ga", "4i", 0.1246, 0, 0.8413], ["Ga", "4i", 0.324, 0, 0.6947]], "relaxed_in": "r²SCAN", "starting_structure": "a calculated one from the Alexandria database"}, "values": {"unscreened_plasma_energy_of_free_electrons_eV": 3.68, "least_unscreened_plasma_energy_over_polarisations_eV": 2.91, "polarisation_of_plasmon_and_onset": "in the direction in which the crystal conducts best", "lowest_plasmon_eV": 12.44, "interband_onset_eV": null, "reflectance_percent": {"450 nm": 53, "550 nm": 57, "633 nm": 61, "650 nm": 61}, "permittivity_at_633_nm": {"ε1": -5.8, "ε2": 20}, "interband_ε2": {"0.5 eV": 88, "0.75 eV": 56, "1 eV": 39, "1.25 eV": 28, "1.5 eV": 24, "2 eV": 19, "3 eV": 11, "5 eV": 7.6}, "plasmonic_quality_−ε1/ε2_at_633_nm": 0.29, "colour_CIELAB": {"L*": 80, "a*": 1, "b*": 4, "C*": 4}, "sunlight_absorbed_by_an_opaque_piece_percent": 38, "daylight_through_a_10_nm_film_percent": 26, "width_of_hyperbolic_range_eV": 0.0, "absorption_of_a_small_sphere_in_water_um2_per_um3": {"400 to 700 nm": 19, "700 to 1350 nm": 5.0}, "mean_interband_ε2_from_800_to_2500_nm": 43}, "ground_state": {"method": "r²SCAN", "program": "dft", "energy_above_hull_meV_per_atom": 14, "magnetic_order": "none"}, "notes_on_the_results": {"notes": ["The free electrons' plasma energy is 3.68 eV (4.6 along b, 3.4 along c and 2.9 perpendicular to the bc plane). The plasmon is given for light polarised in the direction in which the crystal conducts best. With the transitions between bands, the lowest plasmon lies at 12.44 eV, where that polarisation's ε₁ rises through zero and ε₂, with the free electrons' part, is 1.3.", "For light polarised in the direction in which the crystal conducts best, the ε₂ of the transitions between bands is already over 1 at 0.3 eV, the lowest energy that is looked at, so no onset is given. A clear window, in which it stays under 1 just above the plasmon, is looked for only where the plasmon lies under 5 eV.", "At 633 nm, depending on the polarisation, the reflectance runs from 58 to 63%, a contrast of 6 points by the unrounded values.", "The absorption of a small sphere of it in water has no strong, clear peak between 0.5 and 5 eV, but rises to 65 μm² per μm³ by 5 eV. The sphere's plasmon needs ε₁ near −3.5 and a small ε₂.", "From 4.06 eV to 4.96 eV, ε₁ is negative for one polarisation and positive for another, and that is the widest of several such stretches. But to count as hyperbolic it has to be larger in size than ε₂ in both, and no such range is 0.05 eV wide. Within that stretch it comes nearest at 4.56 eV, where ε is −1.9 + 9.3i at 20° from a and 0.55 + 7.5i at 14° from c."]}, "run_times": {"this_property": ["r²SCAN single point with independent-particle optics (14 atoms, 240 k-points, 120-point k-mesh for the optics, 205 bands, k·p interpolation between the k-points): 70 s on 16 vCPUs (AMD EPYC)."]}}